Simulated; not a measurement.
{"formula": "Ta5Nb4Rh2", "space_group": "C2/m", "property": "electric field gradients and quadrupole couplings", "method": {"name": "r²SCAN", "program": "dft", "known_error": "In our tests on 74 crystals, 83 quadrupole couplings of various elements lay typically 10% from the measured ones, and within 25% four times in five, though small ones can be far off."}, "notes": ["The gradients are for atoms at rest. Vzz is the tensor's principal value of largest size. A coupling is the size of eQVzz/h, for the isotope's tabulated quadrupole moment Q (Stone, IAEA, INDC(NDS)-0833, 2021). A site's number counts its element's sites in the structure's order.", "Spin–orbit coupling is left out, which can move the gradients at and beside Ta. In our tests it moved some heavy elements' by next to nothing, and Bi's in Bi₂Se₃ by over half."], "caution": "Some of these results are doubtful; see the notes after them.", "structure": {"cell": {"a": 16.481, "b": 3.301, "c": 7.194, "beta": 104.96}, "sites": [["Ta", "2a", 0, 0, 0], ["Ta", "4i", 0.2758, 0, 0.3689], ["Ta", "4i", 0.3653, 0, 0.815], ["Nb", "4i", 0.1822, 0, 0.9092], ["Nb", "4i", 0.4544, 0, 0.2733], ["Rh", "4i", 0.0909, 0, 0.4541]], "relaxed_in": "r²SCAN", "starting_structure": "a calculated one from the Alexandria database"}, "values": {"sites": {"Ta1": {"Vzz_1e21_V_per_m2": 22.7, "asymmetry": 0.05, "isotope": "181Ta", "quadrupole_coupling_size_MHz": 1738, "highest_NQR_line_MHz": 372}, "Ta2": {"Vzz_1e21_V_per_m2": 12.8, "asymmetry": 0.1, "isotope": "181Ta", "quadrupole_coupling_size_MHz": 983, "highest_NQR_line_MHz": 211}, "Ta3": {"Vzz_1e21_V_per_m2": 3.93, "asymmetry": 0.75, "isotope": "181Ta", "quadrupole_coupling_size_MHz": 301, "highest_NQR_line_MHz": 60.6}, "Nb1": {"Vzz_1e21_V_per_m2": 4.65, "asymmetry": 0.32, "Vzz_axis": "at 49° to its shortest bond (to Nb)", "isotope": "93Nb", "quadrupole_coupling_size_MHz": 36.0, "highest_NQR_line_MHz": 5.94}, "Nb2": {"Vzz_1e21_V_per_m2": 1.48, "asymmetry": 0.48, "Vzz_axis": "at 75° to its shortest bond (to Rh)", "isotope": "93Nb", "quadrupole_coupling_size_MHz": 11.5, "highest_NQR_line_MHz": 1.88}, "Rh": {"Vzz_1e21_V_per_m2": -7.13, "asymmetry": 0.54}}}, "ground_state": {"method": "r²SCAN", "program": "dft", "energy_above_hull_meV_per_atom": 46, "magnetic_order": "none"}, "notes_on_the_results": {"notes": ["At Nb2, a coarser mesh of k-points changes the gradient by 8%.", "By Löwdin's projections, Nb1's d orbitals hold 4.43 electrons, and dxy + dx²−y² − (dxz + dyz)/2 − dz² is +0.02, with z along the axis of Vzz; Nb2's d orbitals hold 4.23 electrons, and dxy + dx²−y² − (dxz + dyz)/2 − dz² is +0.05, with z along the axis of Vzz. These counts move charge from anions to cations, so they compare only between sites with like neighbours, and to about 0.03 electron. A positive imbalance makes Vzz more positive, but uneven p orbitals, which aren't counted, often outweigh it.", "At Ta1, Ta2, Ta3 and Rh, a coarser mesh of k-points may change the gradient by up to a quarter, or by 0.04 × 10²¹ V/m² where it is small."]}, "run_times": {"this_property": ["r²SCAN single point with electric field gradients, 2 runs (11 atoms): 16 s (450 k-points) and 23 s (1,125 k-points) on 16 vCPUs (AMD EPYC).", "r²SCAN single point (11 atoms, 450 k-points): 18 s on 16 vCPUs (AMD EPYC).", "Together these used 15 vCPU-minutes."]}}